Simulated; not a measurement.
{"formula": "Y3MnGaS7", "space_group": "P6_3", "property": "band gap and magnetic moments under pressure", "method": {"name": "r²SCAN, from cells of slightly less and more volume with the shape and atoms relaxed, at 0 K", "program": "dft", "known_error": "In our tests of r²SCAN on nine mostly stiff crystals without moments, the gap's dE/d ln V was on average 1.0 eV from the measured one and its dE/dP 7 meV per GPa, though a soft crystal's error per GPa can be many times that, and those tests say nothing of a magnet's slopes."}, "notes": ["The remaining notes are on the crystal's structure and ground state.", "r²SCAN can choose the wrong magnetic order, or give one to a crystal that really has none."], "caution": "The crystal's structure or ground state is in some doubt; see the notes after the results.", "structure": {"cell": {"a": 9.693, "c": 6.147}, "sites": [["Y", "6c", 0.1516, 0.3794, 0], ["Mn", "2a", 0, 0, 0.3211], ["Ga", "2b", "1/3", "2/3", 0.4251], ["S", "2b", "1/3", "2/3", 0.7907], ["S", "6c", 0.0912, 0.5724, 0.2658], ["S", "6c", 0.1044, 0.2425, 0.587]], "relaxed_in": "r²SCAN", "starting_structure": "a guess, made by putting other elements into another crystal's structure, and relaxing or resizing it with learned potentials"}, "values": {"gap_slope_with_pressure_meV_per_GPa": -28.8, "gap_slope_with_log_volume_eV": 1.79, "least_direct_gap_slope_with_log_volume_eV": 1.65, "log_moment_slope_with_log_volume": 0.15, "hydrostatic_bulk_modulus_GPa": 62.1}, "ground_state": {"method": "r²SCAN", "program": "dft", "energy_above_hull_meV_per_atom": 12, "band_gap_eV": 1.81, "magnetic_order": "antiferromagnetic"}, "notes_on_the_results": {"notes": ["With 2% less and more volume (steps of 0.02 in ln V), and the shape and atoms relaxed, in the same magnetic order, the pressure changes by +1.31 and −1.17 GPa, which is a bulk modulus of 62.1 GPa. Each 1% of volume changes a by 0.33% and c by 0.34%.", "The r²SCAN gap changes by −36 meV when squeezed and by +35 meV when stretched, so dE/d ln V is 1.79 eV and dE/dP is −28.8 meV per GPa.", "The least direct gap changes by −33 meV when squeezed and by +33 meV when stretched, so its dE/d ln V is 1.65 eV and its dE/dP is −26.6 meV per GPa.", "The integral of the spin density's size, which is 0.39 μB per atom, changes by −0.31% when squeezed and by +0.29% when stretched, so d ln m/d ln V is 0.15.", "The remaining notes are on the crystal's structure and ground state.", "Without a U, the gap in r²SCAN of a compound with moments on an open d shell can be several times too narrow."]}, "run_times": {"this_property": ["r²SCAN relaxation in a fixed cell, 7 runs (24 atoms, 96 k-points, spin-polarised): from 40 s (2 steps) to 69 s (4 steps) on 16 vCPUs (AMD EPYC), summing to 5.7 min.", "r²SCAN single point with band energies, 3 runs (24 atoms, 96 k-points, spin-polarised): from 41 s to 54 s (both of those: bands at 44 k-points) on 16 vCPUs (AMD EPYC), summing to 2.3 min.", "Together these used 2.1 vCPU-hours."]}}